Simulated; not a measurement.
{"formula": "GeF3", "space_group": "Fm-3m", "property": "lattice thermal conductivity", "of": {"temperature_K": 300}, "method": {"name": "harmonic phonons by finite displacements in r²SCAN", "program": "Our DFT code for the forces and phonopy 4.13 for the interpolation, with our own scripts for the force constants and sums", "known_error": "In our tests of r²SCAN, 11 of 136 crystals with a measured structure had an imaginary mode, and in 7 crystals whose lowest mode was at 20i to 73i cm⁻¹, VASP's lay within 9 cm⁻¹ of it."}, "notes": ["The remaining notes are on the crystal's structure and ground state.", "The gap of a halide in r²SCAN is typically 25 to 35% too narrow, by our tests."], "caution": "The crystal's structure or ground state is in some doubt; see the notes after the results.", "structure": {"cell": {"a": 8.053}, "sites": [["Ge", "4a", 0, 0, 0], ["Ge", "4b", 0.5, 0.5, 0.5], ["F", "24e", 0.2241, 0, 0]], "relaxed_in": "r²SCAN", "starting_structure": "a calculated one, made by putting other elements into a structure from the Materials Project or the Crystallography Open Database and relaxing it with the learned potential PET-OMat"}, "values": {"conductivity_W_per_m_K": null}, "ground_state": {"method": "r²SCAN", "program": "our DFT code", "energy_above_hull_meV_per_atom": 34, "magnetic_order": "none"}, "notes_on_the_results": {"notes": ["No conductivity was calculated, since the Boltzmann equation needs every phonon to be real.", "There are imaginary modes at 8 of the 8 wavevectors that were calculated. The lowest calculated mode is 91i cm⁻¹ at X. It has 75% of its kinetic energy on F and 25% on Ge, and moves the atoms mostly along the wavevector. F moves furthest. So the crystal would distort at 0 K, unless zero-point motion prevents it. Heat can make such a structure stable, which harmonic phonons can't show.", "The remaining notes are on the crystal's structure and ground state.", "Only estimates put some other structures of this formula higher, so one may still be lower. They rest partly on a stored DFT result in our DFT code's r²SCAN+rVV10, shifted by a fit to the scale of our DFT code's r²SCAN, and partly on a structure that a learned potential relaxed, and DFT didn't."]}, "run_times": {"this_property": ["Our DFT code, r²SCAN single point, 32 runs: from 6 s (8 atoms, 4×4×4 k-mesh) to 28 s (32 atoms, 16 k-points) on 4 vCPUs (AMD EPYC), summing to 10 min.", "Our DFT code, r²SCAN DFPT permittivity and Born charges with their ground state (8 atoms, 4×4×4 k-mesh, further k-points of its own for the field's response): 11 s on 4 vCPUs (AMD EPYC).", "phonopy, phonon spectrum and thermal properties from given force constants (8 atoms): 4 s on 4 vCPUs (Intel Xeon).", "phonopy, phonon density of states from given force constants (8 atoms): 4 s on 4 vCPUs (Intel Xeon).", "Together these used 43 vCPU-minutes."]}}